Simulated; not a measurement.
{"formula": "K2SrCu3F12", "space_group": "R-3m", "property": "orbital make-up of the electronic states", "method": {"name": "r²SCAN, with Löwdin's projections of the states", "program": "our DFT code", "known_error": "In our tests on 61 crystals, our DFT code and VASP agreed within 0.05 eV on a centre and 1 point on a share nine times in ten, but another choice of orbitals often changes a share by 10 to 60% of itself, and typically moves a centre by 0.1 eV, or by 0.3 for an early metal's d and 0.7 for a metal's p."}, "notes": ["Our DFT code projects the states on free atoms' orbitals, made orthogonal by Löwdin's method, and our own script averages over energy, so counts and shares are approximate.", "A shell's centre is the mean energy of the middle 80% of its filled states, over all its element's atoms, and its marks are the means around their 10% and 90% points. Its count includes its share of the bonds, so a formally empty shell has one too.", "What a shell has below the lowest energy that is counted, as in the 2s bands of N, O and F, is left out, so its count can be short.", "Energies are from the Fermi level, and states are counted down to −12 eV, or −17 for K 3p. A shell may have gaps between its marks, so its centre is a mean and needn't be a level. Weight in a distant band can pull a mark far out, and the centre too.", "Densities of states are of both spins, and are converged to about 5%, except beside narrow peaks and in dips. Those at the Fermi level are averaged over about 0.1 eV, so beside a steep edge they take in its tail.", "The empty d shell of K isn't projected on, though those of Ca, Sr and Ba are. So the other atoms' figures take in part of that weight, and can read up to about a fifth higher than they would beside one of those three.", "The rest of the states lies in shells that aren't named, such as most elements' outer s, or in no orbital, as between the atoms. Most metals' empty p shells aren't projected on, so their neighbours' counts and shares take in part of that weight.", "The empty d shell of Sr is projected on for the shares, and not for the counts.", "The d shell of Sr is wide enough to take in part of the neighbours' states, so its weight at the Fermi level can be too high.", "The remaining notes are on the crystal's structure and ground state.", "A non-collinear magnetic order, of which none was calculated, may be lower.", "Without a U, r²SCAN can turn an insulating oxide or halide with moments into a metal.", "r²SCAN can give a metal moments that are too large, or that the real one lacks, and can choose the wrong order."], "caution": "The crystal's structure or ground state is in some doubt; see the notes after the results.", "structure": {"cell": {"a": 7.354, "c": 16.435}, "sites": [["K", "6c", 0, 0, 0.386], ["Sr", "3a", 0, 0, 0], ["Cu", "9d", 0.5, 0, 0.5], ["F", "18h", 0.126, 0.874, 0.1479], ["F", "18h", 0.1485, 0.8515, 0.7212]], "relaxed_in": "r²SCAN", "starting_structure": "a calculated one from the Alexandria database"}, "values": {"filled_shells": {"K 3p": {"electrons_per_atom": 6.0, "centre_eV": -11.53, "lower_mark_eV": -11.6, "upper_mark_eV": -11.5}, "Cu 3d": {"electrons_per_atom": 8.8, "centre_eV": -3.84, "lower_mark_eV": -6.3, "upper_mark_eV": -1.7}, "F 2p": {"electrons_per_atom": 5.7, "centre_eV": -3.6, "lower_mark_eV": -6.0, "upper_mark_eV": -2.0}}, "states_at_the_fermi_level_per_eV_per_atom": 0.22, "mean_states_per_eV_per_atom_in_ranges_from_the_fermi_level": {"−1.5 to 0 eV": 0.1, "−0.3 to 0 eV": 0.11, "0 to 0.3 eV": 0.21, "0 to 1.5 eV": 0.19}, "shares_at_the_fermi_level_percent": {"Cu 3d": 64, "F 2p": 34, "the rest": 3}, "states_at_the_fermi_level_per_eV_per_atom_of_its_element": {"Sr 4d": 0.001, "Cu 3d": 0.84, "F 2p": 0.11}}, "ground_state": {"method": "r²SCAN", "program": "our DFT code", "energy_above_hull_meV_per_atom": 1, "magnetic_order": "antiferromagnetic", "kind_of_order_is_decided_in_this_method": false}, "notes_on_the_results": {"notes": ["Within 1.5 eV of the Fermi level the density of states, per eV and atom and averaged over about 0.1 eV, is highest (0.32) at +0.75 eV. It stays above half of that from +0.68 to +1.33 eV. Unaveraged, it is under 0.002, as in a gap or a very light band, from about −0.88 to −0.48 eV.", "The remaining notes are on the crystal's structure and ground state.", "The magnetic order is undecided, since the lowest states are too close to rank with confidence.", "In its magnetic order, a distortion strains the crystal by up to 1.6% and shifts atoms by up to 0.09 Å, which is averaged out in the structure that is given.", "The ground state's Fermi level lies about 0.4 eV above a gap of about 0.4 eV, with 2 electrons between them for every 36 atoms."]}, "run_times": {"this_property": ["Our DFT code, r²SCAN single point with density of states, 2 runs (36 atoms, 144 k-points, 726-point k-mesh for the density of states, spin-polarised): 3.7 to 4.2 min each on 16 vCPUs (Intel Xeon).", "Of these, the runs added for the analysis of the shells (methods run: r²SCAN) used 67 vCPU-minutes.", "Of these, the runs added for the analysis of the Fermi level (methods run: r²SCAN) used 59 vCPU-minutes.", "A calculation may also rest on runs that weren't added for it."]}}